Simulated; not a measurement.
{"material": "amorphous SiO₂/largely crystalline HfO₂ with an oxide layer of 75% Sc and 25% Mo", "family": "dipole layers between amorphous silica and largely crystalline hafnia", "design": {"dopant": "Sc", "codopant": "Mo", "share": 25}, "added_cations_1e14_per_cm2": {"Mo": 1.81, "Sc": 5.44}, "method": "Learned potentials made this structure. NEP89 quenched the two films, and PET-MAD relaxed them, and then, with every mass set to 25 u, melted the middle of the stack at 5000 K, held it at 3200 K for 4.5 ps, cooled it to 1400 K in 9 ps and then to 100 K, and relaxed it. r²SCAN at 500 eV (PAW, Γ point, dipole correction) then relaxed it for up to 12 steps, towards 0.12 eV/Å. Atoms tagged 0 stayed where the potentials put them, and those tagged 2 moved as one body. The undoped stacks' and crystalline oxides' values were calculated beforehand in the DFT code, with the same PAW files. A threshold shift is the vacuum step of a blank, which is the same stack with a layer of HfO₂, less this stack's.", "check_against_measurements": "This method missed its check: for six elements, differences between mean shifts were 0.32 V off, where 0.25 was allowed and predicting no change gives 0.44. That supports a large change's direction, and not its size. The other quantities are unchecked. No measured shift was compared for Mo. Measured with Sc alone, in other stacks: −0.05 V for a whole film of its oxide, with fixed charge taken out (Adachi et al., ECS Transactions 11(4), 157, 2007).", "limits": "There is no silicon channel, gate metal or fixed charge, and the layer was put at the interface by hand. The potentials have no explicit long-range electrostatics. PET-MAD's energies favour large dipoles more than r²SCAN's do, so it probably exaggerates differences between layers. The slab's free faces can set its gap. The melt's height is fixed by an assumed volume for each oxide, which the added thickness mostly repeats.", "note": "This is one small glass. Its step scatters from glass to glass by 0.6 to 1.2 V, depending on the layer, so only the mean of many is a prediction. A state's shares are as the DFT code divides it among the atoms, and another division would give other shares.", "zero_of_the_shifts": "The blank only adds HfO₂ to HfO₂, which should shift nothing, yet its vacuum step lies 0.26 ± 0.05 V from that of the stack with no layer, for an unknown cause. So the zero of these shifts is unsure by about that much, and those from the blank were mostly more negative than the measured ones. This layer's mean shift is negative from the blank and positive from the stack with no layer, so the calculation doesn't show which way it moves a threshold.", "threshold_shift_of_all_cells_V": {"mean": -0.052, "standard_error": 0.078, "cells": 125, "mean_from_the_stack_with_no_layer": 0.204}, "r2SCAN": {"vacuum_step_hafnia_less_silica_eV": -0.179, "slab_gap_eV": 2.297, "highest_filled_state_shares": {"Si": 0.0, "O": 0.94, "Hf": 0.03, "Sc": 0.03, "Mo": 0.0}, "lowest_empty_state_shares": {"Si": 0.01, "O": 0.3, "Hf": 0.0, "Sc": 0.41, "Mo": 0.29}, "threshold_shift_V": -1.662, "largest_force_left_eV_per_angstrom": 0.101, "dopants": {"Mo": {"effective_coordination_number": 3.86, "oxygen_bond_angstrom": 1.768, "share_of_its_oxygens_on_Si": 0.0, "share_of_its_oxygens_on_Hf": 0.25}, "Sc": {"effective_coordination_number": 4.22, "oxygen_bond_angstrom": 2.036, "share_of_its_oxygens_on_Si": 0.54, "share_of_its_oxygens_on_Hf": 0.33}}, "Si_O_Si_bridges": 42, "oxygens_on_one_Si": 12, "O_O_bonds": 0}, "structure_from_the_learned_potentials": {"cell_angstrom": [10.5, 10.5, 29.0], "elements": "Si O O O O Si Si O O O Si O Si O O Si Si O Si Si O O O O O O O Si O O Si O O O O O O O Si O Si Si O O Si O Si O O O O Si O O O O Si O O O Si O O Si O O Si O O Si Si Si O O O O Hf O O Hf Hf O O O O O Hf O O O O O Hf O O O Hf O O O O O O Hf O O Hf Hf Hf O O O O O Hf O O Hf Hf Hf O O Hf O O Hf O O O O Hf Hf O O Hf O Hf O Hf Hf O Hf Hf O O O Sc Sc Sc O O Sc O Mo O O O O O Sc O O O Mo Sc O O", "tags": "11111010010010001101010101001101001111001001101010010010000111100101101111211121121112111212112221221111212212122111111222222121212211222212222211111111111111111111111", "positions_angstrom": [[5.018, 0.343, 13.324], [3.121, 4.578, 15.823], [2.877, 8.509, 10.825], [0.362, 8.832, 11.622], [6.326, 10.164, 12.486], [1.683, 9.349, 5.834], [9.206, 6.864, 9.561], [3.358, 4.165, 8.43], [4.925, 0.256, 5.592], [9.287, 5.912, 10.858], [9.61, 0.079, 6.019], [5.833, 0.377, 8.059], [3.054, 1.723, 11.389], [0.012, 7.313, 8.711], [5.95, 8.423, 5.263], [5.747, 9.278, 8.329], [7.298, 2.649, 9.58], [2.417, 3.117, 11.874], [7.364, 8.308, 6.107], [9.223, 8.892, 11.566], [2.105, 6.207, 7.678], [10.425, 3.65, 11.33], [8.967, 1.576, 5.841], [6.912, 1.362, 10.455], [4.511, 8.769, 7.383], [5.326, 8.835, 9.796], [7.072, 8.589, 7.69], [4.584, 9.181, 5.789], [7.848, 3.872, 10.608], [4.013, 9.569, 16.519], [1.116, 0.447, 8.14], [4.368, 1.373, 12.274], [8.209, 4.13, 6.531], [3.106, 8.949, 5.111], [8.701, 4.564, 13.2], [1.222, 5.225, 13.033], [8.821, 10.453, 11.516], [4.117, 9.568, 13.803], [8.014, 2.541, 6.763], [8.266, 6.064, 8.431], [3.93, 8.634, 15.189], [0.682, 6.831, 7.306], [0.907, 7.991, 6.228], [2.103, 0.434, 11.725], [6.716, 7.858, 16.295], [1.533, 2.036, 8.125], [7.473, 0.754, 11.855], [8.243, 2.182, 8.335], [1.786, 5.207, 10.306], [2.145, 10.183, 7.146], [6.48, 2.259, 6.355], [1.636, 9.589, 10.958], [10.131, 0.107, 7.576], [10.202, 5.732, 6.65], [6.073, 3.495, 8.928], [7.892, 6.78, 5.938], [8.597, 5.654, 6.881], [3.987, 2.076, 7.165], [8.492, 9.428, 5.699], [10.292, 2.415, 15.194], [1.361, 4.353, 11.715], [4.035, 6.427, 9.512], [7.07, 9.414, 16.63], [5.31, 1.259, 6.796], [0.48, 10.253, 5.14], [3.44, 1.88, 9.807], [3.064, 2.584, 8.363], [1.202, 10.171, 9.526], [4.072, 1.975, 16.753], [2.675, 5.5, 8.998], [4.286, 7.786, 10.505], [9.06, 4.462, 11.642], [2.702, 7.651, 15.207], [5.655, 1.092, 14.575], [2.013, 9.351, 22.075], [5.492, 7.929, 15.119], [7.374, 9.351, 18.718], [9.381, 2.758, 17.782], [9.011, 9.351, 22.073], [3.49, 9.565, 18.557], [2.246, 6.657, 19.739], [3.763, 9.025, 23.888], [7.127, 7.886, 20.069], [7.878, 7.046, 15.556], [8.881, 0.338, 18.326], [2.008, 1.378, 21.873], [0.361, 4.489, 18.092], [9.264, 8.272, 18.66], [3.821, 5.488, 20.305], [5.512, 4.099, 22.073], [7.374, 2.82, 19.896], [9.013, 4.103, 22.077], [5.538, 6.455, 19.601], [1.66, 8.363, 18.757], [3.761, 1.332, 23.828], [0.261, 6.584, 23.838], [3.763, 10.464, 22.357], [7.735, 1.94, 12.856], [7.262, 6.583, 23.833], [2.013, 4.103, 22.072], [0.237, 2.908, 19.974], [7.288, 0.234, 20.272], [3.686, 0.234, 20.244], [5.591, 1.555, 19.717], [0.264, 3.773, 23.887], [7.216, 5.367, 20.177], [5.512, 7.879, 23.464], [0.261, 10.466, 22.358], [7.232, 3.965, 18.104], [7.26, 3.773, 23.889], [8.888, 5.267, 18.265], [0.261, 9.027, 23.887], [9.01, 1.379, 21.877], [3.884, 2.69, 19.527], [3.603, 3.709, 17.472], [5.415, 4.813, 18.185], [1.732, 2.986, 17.967], [9.082, 1.746, 19.83], [8.817, 6.629, 19.769], [9.011, 7.879, 23.464], [9.013, 6.63, 21.879], [3.763, 6.583, 23.836], [5.511, 2.627, 23.463], [5.509, 1.378, 21.877], [0.261, 1.333, 23.83], [2.031, 1.831, 19.713], [7.26, 9.024, 23.888], [4.018, 7.849, 19.451], [5.51, 6.626, 21.88], [0.196, 0.222, 20.199], [9.012, 2.628, 23.463], [2.011, 7.88, 23.467], [1.957, 0.377, 18.31], [5.467, 10.321, 18.532], [0.262, 5.218, 22.364], [5.513, 9.349, 22.071], [3.763, 5.217, 22.362], [7.262, 1.332, 23.834], [0.211, 9.734, 18.403], [7.262, 5.215, 22.362], [2.01, 6.63, 21.882], [2.012, 2.628, 23.459], [7.263, 10.466, 22.36], [3.762, 3.774, 23.887], [6.372, 2.135, 17.828], [8.428, 8.181, 12.762], [5.54, 0.735, 16.584], [6.548, 7.957, 13.157], [5.972, 5.117, 9.878], [0.16, 5.227, 16.122], [7.921, 1.234, 15.733], [8.858, 5.354, 15.146], [0.038, 10.456, 16.457], [5.093, 5.045, 13.07], [3.668, 5.878, 13.499], [5.247, 7.22, 11.667], [6.285, 7.362, 17.779], [0.272, 5.815, 20.038], [8.646, 8.251, 10.154], [7.085, 2.697, 14.502], [6.564, 5.973, 13.432], [5.043, 4.403, 11.352], [2.132, 5.483, 18.192], [9.544, 1.472, 16.382], [1.954, 5.754, 14.906], [7.623, 4.046, 16.001], [5.303, 3.65, 14.087]]}, "structure_after_r2SCAN": {"cell_angstrom": [10.5, 10.5, 29.0], "elements": "Si O O O O Si Si O O O Si O Si O O Si Si O Si Si O O O O O O O Si O O Si O O O O O O O Si O Si Si O O Si O Si O O O O Si O O O O Si O O O Si O O Si O O Si O O Si Si Si O O O O Hf O O Hf Hf O O O O O Hf O O O O O Hf O O O Hf O O O O O O Hf O O Hf Hf Hf O O O O O Hf O O Hf Hf Hf O O Hf O O Hf O O O O Hf Hf O O Hf O Hf O Hf Hf O Hf Hf O O O Sc Sc Sc O O Sc O Mo O O O O O Sc O O O Mo Sc O O", "tags": "11111010010010001101010101001101001111001001101010010010000111100101101111211121121112111212112221221111212212122111111222222121212211222212222211111111111111111111111", "positions_angstrom": [[5.122, 0.482, 13.215], [3.237, 4.867, 15.631], [2.938, 8.536, 10.845], [0.427, 8.856, 11.585], [6.426, 10.226, 12.442], [1.683, 9.349, 5.834], [9.204, 6.871, 9.556], [3.358, 4.165, 8.43], [4.925, 0.256, 5.592], [9.296, 5.918, 10.844], [9.61, 0.079, 6.019], [5.833, 0.377, 8.059], [3.086, 1.776, 11.369], [0.012, 7.313, 8.711], [5.95, 8.423, 5.263], [5.747, 9.278, 8.329], [7.282, 2.673, 9.554], [2.426, 3.164, 11.849], [7.364, 8.308, 6.107], [9.298, 8.934, 11.502], [2.105, 6.207, 7.678], [10.421, 3.645, 11.3], [8.967, 1.576, 5.841], [6.911, 1.378, 10.413], [4.511, 8.769, 7.383], [5.345, 8.845, 9.794], [7.072, 8.589, 7.69], [4.584, 9.181, 5.789], [7.859, 3.892, 10.542], [4.072, 9.841, 16.344], [1.116, 0.447, 8.14], [4.461, 1.483, 12.148], [8.209, 4.13, 6.531], [3.106, 8.949, 5.111], [8.63, 4.573, 13.13], [1.16, 5.292, 12.968], [8.89, 10.487, 11.416], [4.135, 9.781, 13.67], [8.014, 2.541, 6.763], [8.266, 6.064, 8.431], [3.957, 8.872, 15.05], [0.682, 6.831, 7.306], [0.907, 7.991, 6.228], [2.157, 0.477, 11.714], [6.77, 8.172, 16.114], [1.533, 2.036, 8.125], [7.558, 0.8, 11.787], [8.243, 2.182, 8.335], [1.763, 5.22, 10.281], [2.145, 10.183, 7.146], [6.48, 2.259, 6.355], [1.705, 9.624, 10.957], [10.131, 0.107, 7.576], [10.202, 5.732, 6.65], [6.078, 3.525, 8.879], [7.892, 6.78, 5.938], [8.597, 5.654, 6.881], [3.987, 2.076, 7.165], [8.492, 9.428, 5.699], [10.352, 2.744, 14.94], [1.342, 4.376, 11.694], [4.026, 6.444, 9.508], [7.115, 9.726, 16.42], [5.31, 1.259, 6.796], [0.48, 10.253, 5.14], [3.45, 1.892, 9.785], [3.064, 2.584, 8.363], [1.248, 10.174, 9.519], [4.103, 2.237, 16.564], [2.675, 5.5, 8.998], [4.327, 7.789, 10.517], [9.051, 4.451, 11.584], [2.733, 7.886, 15.044], [5.776, 1.303, 14.398], [2.098, 9.72, 21.844], [5.499, 8.143, 15.005], [7.464, 9.699, 18.512], [9.487, 3.084, 17.566], [9.096, 9.72, 21.843], [3.558, 9.921, 18.353], [2.329, 7.008, 19.501], [3.848, 9.394, 23.657], [7.223, 8.254, 19.871], [7.882, 7.411, 15.235], [8.961, 0.679, 18.094], [2.094, 1.747, 21.643], [0.439, 4.817, 17.936], [9.351, 8.618, 18.432], [3.897, 5.843, 20.076], [5.597, 4.468, 21.843], [7.461, 3.175, 19.681], [9.098, 4.472, 21.846], [5.611, 6.805, 19.405], [1.744, 8.724, 18.552], [3.847, 1.701, 23.597], [0.346, 6.953, 23.608], [3.849, 10.832, 22.126], [7.88, 2.023, 12.719], [7.348, 6.952, 23.602], [2.098, 4.471, 21.841], [0.311, 3.284, 19.751], [7.385, 0.597, 20.042], [3.762, 0.594, 20.021], [5.674, 1.907, 19.505], [0.35, 4.142, 23.656], [7.298, 5.721, 19.945], [5.597, 8.247, 23.233], [0.346, 10.834, 22.127], [7.295, 4.335, 17.914], [7.346, 4.142, 23.658], [8.966, 5.62, 18.035], [0.346, 9.395, 23.656], [9.095, 1.748, 21.646], [3.964, 3.039, 19.329], [3.714, 3.994, 17.276], [5.48, 5.159, 17.983], [1.83, 3.33, 17.767], [9.16, 2.093, 19.604], [8.897, 6.984, 19.538], [9.096, 8.248, 23.234], [9.098, 6.999, 21.649], [3.849, 6.951, 23.605], [5.597, 2.996, 23.232], [5.595, 1.747, 21.646], [0.347, 1.701, 23.599], [2.103, 2.173, 19.496], [7.345, 9.393, 23.657], [4.107, 8.189, 19.191], [5.595, 6.995, 21.649], [0.276, 0.588, 19.965], [9.097, 2.996, 23.232], [2.096, 8.249, 23.237], [2.023, 0.729, 18.084], [5.556, 10.668, 18.33], [0.348, 5.586, 22.134], [5.598, 9.718, 21.841], [3.848, 5.585, 22.132], [7.348, 1.7, 23.604], [0.293, 10.079, 18.169], [7.348, 5.584, 22.131], [2.096, 6.999, 21.652], [2.097, 2.996, 23.229], [7.348, 10.834, 22.13], [3.847, 4.142, 23.657], [6.413, 2.516, 17.621], [8.568, 8.204, 12.714], [5.619, 1.074, 16.395], [6.715, 7.99, 13.179], [5.946, 5.164, 9.805], [0.204, 5.517, 15.929], [7.991, 1.592, 15.574], [8.921, 5.65, 14.977], [0.111, 10.785, 16.225], [5.074, 5.178, 12.98], [3.614, 6.028, 13.27], [5.347, 7.196, 11.613], [6.453, 7.636, 17.596], [0.352, 6.164, 19.813], [8.67, 8.273, 10.122], [7.234, 3.009, 14.269], [6.58, 6.027, 13.427], [5.093, 4.431, 11.304], [2.194, 5.836, 17.958], [9.639, 1.818, 16.163], [1.987, 5.98, 14.771], [7.685, 4.382, 15.817], [5.3, 3.796, 14.009]]}, "run_times": ["melt and quench of 2 cells with the learned potential PET-MAD, 64 runs (167 atoms): 2,486 to 5,265 s each on 4 vCPUs (AMD EPYC, Intel Xeon).", "r²SCAN relaxation, 127 runs (167 atoms): 100 to 968 s each on 16 vCPUs (AMD EPYC, Intel Xeon).", "HSE06 single point, 4 runs (167 atoms): 435 to 449 s each on 16 vCPUs (AMD EPYC)."]}